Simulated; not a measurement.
{"formula": "Cs2SrCaBi2", "space_group": "P-4m2", "property": "band gap", "method": {"name": "HSE06, without phonons or spin–orbit coupling, but for the values that name the coupling", "program": "dft", "known_error": "In our tests on 56 compounds of Tl, Pb or Bi, HSE06 without spin–orbit coupling missed the measured gap by 0.5 eV on average, and was usually too wide."}, "notes": ["HSE06's band edges were sought on its k-mesh, at points where the ground state's bands lie at or near their edges, and where its own levels pointed to a narrower gap. So a place that symmetry doesn't fix is usually taken from those bands, and is only rough.", "The change that spin–orbit coupling makes to the gap is from HSE06 made self-consistent with it.", "In our tests on 16 gaps under 4 eV, HSE06 with the coupling was 0.2 eV narrower than measured on average, and it can be 1 eV narrower in an ionic crystal.", "Coordinates of k are in the reciprocal axes of the conventional cell."], "values": {"band_gap_eV": 1.56, "gap_type": "indirect", "valence_top_at": "near k = (0.2, 0.2, 0)", "conduction_bottom_at": "Γ", "least_direct_gap_eV": 1.64, "least_direct_gap_at": "Γ", "band_gap_with_spin_orbit_eV": 1.17, "gap_type_with_spin_orbit": "indirect, but nearly direct", "least_direct_gap_with_spin_orbit_eV": 1.2}, "structure": {"cell": {"a": 5.61, "c": 8.922}, "sites": [["Cs", "2g", 0, 0.5, 0.3667], ["Sr", "1a", 0, 0, 0], ["Ca", "1b", 0.5, 0.5, 0], ["Bi", "2g", 0, 0.5, 0.8041]], "relaxed_in": "r²SCAN+rVV10", "starting_structure": "a calculated one from the Open Quantum Materials Database"}, "ground_state": {"method": "r²SCAN+rVV10", "program": "dft", "energy_above_hull_meV_per_atom": 8, "band_gap_eV": 1.44, "band_gap_with_spin_orbit_eV": 1.08, "magnetic_order": "none"}, "run_times": {"this_property": ["HSE06 single point with band energies, 2 runs (6 atoms): 6 s (18 k-points, bands at 2 k-points) and 25 s (75 k-points, bands at 6 k-points) on 16 vCPUs.", "HSE06+SOC single point with band energies (6 atoms, 18 k-points, bands at 2 k-points): 89 s on 16 vCPUs (Intel Xeon).", "Together these used 32 vCPU-minutes."]}}